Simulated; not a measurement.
{"material": "amorphous SiO₂/largely crystalline HfO₂ with an oxide layer of 75% Ca and 25% W", "family": "dipole layers between amorphous silica and largely crystalline hafnia", "design": {"dopant": "W", "codopant": "Ca", "share": 75}, "added_cations_1e14_per_cm2": {"Ca": 5.44, "W": 1.81}, "method": "Learned potentials made this structure. NEP89 quenched the two films, and PET-MAD relaxed them, and then, with every mass set to 25 u, melted the middle of the stack at 5000 K, held it at 3200 K for 4.5 ps, cooled it to 1400 K in 9 ps and then to 100 K, and relaxed it. r²SCAN at 500 eV (PAW, Γ point, dipole correction) then relaxed it for up to 12 steps, towards 0.12 eV/Å. Atoms tagged 0 stayed where the potentials put them, and those tagged 2 moved as one body. The undoped stacks' and crystalline oxides' values were calculated beforehand in the DFT code, with the same PAW files. A threshold shift is the vacuum step of a blank, which is the same stack with a layer of HfO₂, less this stack's.", "check_against_measurements": "This method missed its check: for six elements, differences between mean shifts were 0.32 V off, where 0.25 was allowed and predicting no change gives 0.44. That supports a large change's direction, and not its size. The other quantities are unchecked. No measured shift was compared for Ca. No measured shift was compared for W.", "limits": "There is no silicon channel, gate metal or fixed charge, and the layer was put at the interface by hand. The potentials have no explicit long-range electrostatics. PET-MAD's energies favour large dipoles more than r²SCAN's do, so it probably exaggerates differences between layers. The slab's free faces can set its gap. The melt's height is fixed by an assumed volume for each oxide, which the added thickness mostly repeats.", "note": "This is one small glass. Its step scatters from glass to glass by 0.6 to 1.2 V, depending on the layer, so only the mean of many is a prediction. A state's shares are as the DFT code divides it among the atoms, and another division would give other shares.", "zero_of_the_shifts": "The blank only adds HfO₂ to HfO₂, which should shift nothing, yet its vacuum step lies 0.26 ± 0.05 V from that of the stack with no layer, for an unknown cause. So the zero of these shifts is unsure by about that much, and those from the blank were mostly more negative than the measured ones.", "threshold_shift_of_all_cells_V": {"mean": -0.67, "standard_error": 0.084, "cells": 128, "mean_from_the_stack_with_no_layer": -0.406}, "r2SCAN": {"vacuum_step_hafnia_less_silica_eV": -1.706, "slab_gap_eV": 2.828, "highest_filled_state_shares": {"O": 0.95, "Si": 0.04, "Hf": 0.0, "Ca": 0.01, "W": 0.0}, "lowest_empty_state_shares": {"O": 0.43, "Si": 0.0, "Hf": 0.03, "Ca": 0.03, "W": 0.51}, "threshold_shift_V": 0.318, "largest_force_left_eV_per_angstrom": 0.791, "dopants": {"Ca": {"effective_coordination_number": 5.3, "oxygen_bond_angstrom": 2.364, "share_of_its_oxygens_on_Si": 0.48, "share_of_its_oxygens_on_Hf": 0.56}, "W": {"effective_coordination_number": 3.99, "oxygen_bond_angstrom": 1.797, "share_of_its_oxygens_on_Si": 0.0, "share_of_its_oxygens_on_Hf": 0.25}}, "Si_O_Si_bridges": 39, "oxygens_on_one_Si": 17, "O_O_bonds": 0}, "structure_from_the_learned_potentials": {"cell_angstrom": [10.5, 10.5, 29.0], "elements": "O O O Si O O Si Si O O O O O O Si O O Si Si O O O Si O O Si Si Si Si O O O Si Si O O O O O O O O O Si O Si O O O O O O Si Si Si O Si O Si O Si O O Si O Si Si O O O O O O O Hf O O O Hf O O O Hf O O O O Hf Hf Hf O Hf Hf Hf O Hf Hf O Hf O Hf Hf O O O Hf Hf O O O O O Hf O O O Hf O O O Hf Hf O Hf O Hf Hf O O O O O O O O O Hf O O O O O O O O O Ca O O Ca Ca O Ca O Ca O Ca W O O W O O O", "tags": "00101011101100111000011000001111010101111000110011001100011111110000110021212221121112122211212111211121221221111212221222212111111222112222121211111111111111111111", "positions_angstrom": [[1.993, 1.491, 8.838], [4.124, 2.274, 7.441], [1.049, 0.738, 14.023], [9.264, 4.665, 5.917], [8.994, 9.147, 10.081], [5.684, 2.677, 5.41], [4.62, 9.951, 9.498], [7.155, 5.536, 10.553], [4.839, 0.896, 10.145], [8.797, 4.752, 7.472], [6.41, 4.386, 15.596], [0.716, 5.715, 9.539], [2.145, 7.383, 7.901], [10.11, 0.345, 8.594], [8.764, 8.01, 11.152], [7.196, 10.168, 15.284], [6.839, 4.936, 9.079], [0.971, 0.713, 7.831], [4.201, 2.12, 5.835], [4.209, 0.537, 5.473], [8.827, 8.846, 5.927], [0.031, 2.161, 11.713], [8.652, 10.462, 9.203], [0.707, 1.694, 6.548], [6.186, 9.282, 5.906], [2.077, 8.446, 6.669], [9.853, 7.606, 6.236], [4.667, 9.713, 6.294], [4.627, 2.403, 10.724], [2.661, 8.938, 16.935], [7.359, 8.418, 11.976], [8.376, 6.62, 10.433], [0.854, 7.152, 8.866], [9.636, 6.482, 14.143], [7.365, 2.613, 7.54], [8.718, 3.238, 9.719], [4.688, 10.034, 7.883], [3.347, 9.513, 10.461], [4.818, 8.552, 12.376], [1.118, 8.083, 10.203], [7.068, 7.616, 16.579], [10.065, 7.369, 7.863], [2.804, 2.816, 5.262], [7.881, 3.848, 8.458], [3.598, 3.272, 9.785], [7.7, 2.566, 10.889], [1.689, 9.894, 7.273], [1.978, 3.761, 7.539], [2.071, 8.601, 12.532], [7.632, 4.405, 11.585], [3.549, 8.567, 5.993], [7.71, 10.076, 7.93], [2.974, 7.298, 17.008], [1.149, 7.479, 11.715], [2.926, 2.761, 8.408], [8.186, 3.61, 5.244], [1.425, 3.113, 6.154], [5.764, 8.859, 9.939], [5.012, 3.53, 15.722], [9.373, 2.374, 14.59], [5.9, 7.995, 11.302], [7.898, 2.107, 12.455], [6.14, 2.873, 10.518], [3.424, 9.419, 12.09], [9.304, 6.249, 5.5], [7.235, 2.443, 5.918], [7.643, 9.903, 6.319], [7.726, 0.898, 5.628], [7.897, 0.961, 10.234], [4.138, 2.481, 12.245], [0.268, 4.088, 5.583], [0.856, 7.983, 5.685], [8.265, 4.86, 23.704], [9.24, 1.557, 17.703], [1.721, 3.107, 23.328], [6.943, 2.748, 18.921], [8.262, 1.36, 23.699], [0.249, 10.108, 21.942], [9.636, 8.357, 22.229], [5.082, 1.27, 20.249], [1.812, 6.591, 17.92], [0.247, 3.109, 21.94], [7.611, 5.472, 16.863], [9.573, 8.517, 19.957], [0.705, 3.482, 18.795], [2.972, 10.115, 21.744], [4.408, 8.505, 20.095], [1.721, 10.108, 23.33], [1.722, 6.606, 23.323], [6.972, 6.607, 23.331], [4.541, 4.849, 20.07], [4.991, 3.048, 19.288], [4.387, 8.36, 22.226], [3.03, 0.34, 17.633], [3.016, 8.36, 23.696], [5.86, 9.951, 19.687], [8.45, 6.863, 19.644], [6.787, 8.009, 19.733], [6.968, 3.107, 23.328], [9.515, 9.38, 16.847], [8.841, 3.062, 19.174], [0.324, 5.317, 17.828], [0.572, 1.359, 23.756], [4.989, 0.023, 17.931], [3.016, 4.857, 23.694], [9.635, 1.358, 22.228], [1.475, 2.134, 19.925], [5.824, 8.361, 23.756], [5.497, 3.107, 21.938], [4.879, 3.3, 17.321], [9.865, 1.47, 20.146], [0.949, 4.647, 16.096], [3.192, 2.04, 13.988], [2.974, 6.609, 21.74], [1.697, 3.373, 13.741], [5.5, 6.609, 21.942], [4.383, 1.357, 22.228], [0.574, 4.86, 23.754], [9.273, 6.637, 17.789], [8.223, 10.108, 21.745], [6.97, 10.108, 23.328], [9.633, 4.858, 22.229], [8.266, 8.358, 23.702], [1.96, 5.285, 14.418], [0.574, 8.355, 23.755], [5.174, 6.728, 19.461], [9.577, 10.332, 18.819], [9.163, 10.352, 13.004], [2.966, 6.818, 15.455], [9.405, 4.97, 19.994], [6.859, 5.712, 18.743], [8.222, 6.608, 21.746], [0.25, 6.607, 21.934], [5.823, 4.858, 23.753], [8.967, 4.108, 17.419], [1.229, 0.448, 18.729], [4.386, 4.858, 22.224], [5.821, 1.357, 23.755], [2.968, 3.103, 21.741], [3.014, 1.359, 23.704], [8.671, 5.748, 15.231], [8.219, 3.111, 21.744], [3.14, 2.11, 18.906], [5.502, 10.109, 21.935], [10.047, 7.748, 12.142], [1.705, 6.082, 12.334], [7.925, 4.006, 13.762], [2.601, 1.303, 16.013], [9.703, 5.31, 13.071], [6.845, 1.288, 17.02], [0.226, 4.443, 11.182], [0.572, 6.97, 14.662], [6.931, 0.141, 12.869], [8.771, 8.004, 14.336], [1.724, 9.03, 14.77], [3.511, 0.084, 13.191], [0.405, 2.402, 16.238], [8.156, 8.779, 15.829], [3.727, 4.133, 14.942], [5.166, 2.073, 14.997], [10.051, 1.37, 13.215], [4.401, 6.969, 17.698], [7.588, 10.347, 18.736], [5.865, 6.406, 11.084]]}, "structure_after_r2SCAN": {"cell_angstrom": [10.5, 10.5, 29.0], "elements": "O O O Si O O Si Si O O O O O O Si O O Si Si O O O Si O O Si Si Si Si O O O Si Si O O O O O O O O O Si O Si O O O O O O Si Si Si O Si O Si O Si O O Si O Si Si O O O O O O O Hf O O O Hf O O O Hf O O O O Hf Hf Hf O Hf Hf Hf O Hf Hf O Hf O Hf Hf O O O Hf Hf O O O O O Hf O O O Hf O O O Hf Hf O Hf O Hf Hf O O O O O O O O O Hf O O O O O O O O O Ca O O Ca Ca O Ca O Ca O Ca W O O W O O O", "tags": "00101011101100111000011000001111010101111000110011001100011111110000110021212221121112122211212111211121221221111212221222212111111222112222121211111111111111111111", "positions_angstrom": [[1.993, 1.491, 8.838], [4.124, 2.274, 7.441], [0.62, 0.674, 14.103], [9.264, 4.665, 5.917], [8.96, 9.116, 10.122], [5.684, 2.677, 5.41], [4.578, 9.983, 9.484], [7.008, 5.611, 10.475], [4.707, 0.934, 10.122], [8.797, 4.752, 7.472], [6.644, 4.636, 15.337], [0.785, 5.735, 9.574], [2.145, 7.383, 7.901], [10.11, 0.345, 8.594], [8.595, 8.044, 11.216], [7.577, 10.54, 15.206], [6.835, 5.006, 8.982], [0.971, 0.713, 7.831], [4.201, 2.12, 5.835], [4.209, 0.537, 5.473], [8.827, 8.846, 5.927], [0.041, 2.071, 11.698], [8.673, 10.41, 9.186], [0.707, 1.694, 6.548], [6.186, 9.282, 5.906], [2.077, 8.446, 6.669], [9.853, 7.606, 6.236], [4.667, 9.713, 6.294], [4.768, 2.482, 10.558], [2.918, 9.142, 16.586], [7.225, 8.393, 12.086], [8.256, 6.676, 10.458], [0.854, 7.152, 8.866], [9.87, 6.493, 13.64], [7.365, 2.613, 7.54], [8.756, 3.3, 9.722], [4.688, 10.034, 7.883], [3.275, 9.494, 10.377], [4.639, 8.596, 12.377], [0.964, 8.162, 10.174], [7.374, 7.941, 16.357], [10.065, 7.369, 7.863], [2.804, 2.816, 5.262], [7.881, 3.848, 8.458], [3.591, 3.323, 9.773], [7.715, 2.489, 10.721], [1.689, 9.894, 7.273], [1.978, 3.761, 7.539], [1.883, 8.823, 12.498], [7.328, 4.487, 11.534], [3.549, 8.567, 5.993], [7.71, 10.076, 7.93], [3.235, 7.508, 16.632], [1.168, 7.582, 11.653], [2.926, 2.761, 8.408], [8.186, 3.61, 5.244], [1.425, 3.113, 6.154], [5.766, 9.0, 10.017], [5.307, 3.717, 15.412], [9.168, 2.406, 14.461], [5.779, 8.062, 11.34], [7.85, 2.17, 12.309], [6.251, 2.811, 10.092], [3.3, 9.529, 12.014], [9.304, 6.249, 5.5], [7.235, 2.443, 5.918], [7.643, 9.903, 6.319], [7.726, 0.898, 5.628], [7.946, 0.949, 10.15], [4.612, 2.653, 12.123], [0.268, 4.088, 5.583], [0.856, 7.983, 5.685], [8.591, 5.139, 23.287], [9.504, 1.866, 17.416], [2.047, 3.386, 22.911], [7.26, 2.978, 18.624], [8.589, 1.64, 23.283], [0.575, 10.387, 21.526], [9.962, 8.636, 21.812], [5.444, 1.495, 19.84], [2.06, 6.824, 17.549], [0.573, 3.388, 21.524], [7.889, 5.892, 16.381], [9.889, 8.764, 19.597], [0.979, 3.748, 18.438], [3.298, 10.394, 21.328], [4.739, 8.794, 19.66], [2.047, 10.387, 22.913], [2.048, 6.886, 22.907], [7.298, 6.887, 22.915], [4.86, 5.114, 19.673], [5.302, 3.283, 18.939], [4.714, 8.639, 21.809], [3.292, 0.546, 17.259], [3.342, 8.639, 23.279], [6.189, 10.182, 19.201], [8.76, 7.135, 19.212], [7.1, 8.255, 19.388], [7.294, 3.386, 22.912], [10.223, 9.741, 16.737], [9.146, 3.378, 18.764], [0.602, 5.528, 17.435], [0.899, 1.638, 23.339], [5.252, 0.265, 17.539], [3.342, 5.136, 23.277], [9.961, 1.637, 21.812], [1.792, 2.418, 19.553], [6.15, 8.641, 23.34], [5.824, 3.386, 21.521], [5.204, 3.4, 16.986], [10.17, 1.79, 19.775], [1.233, 4.672, 15.793], [3.497, 2.257, 13.755], [3.3, 6.889, 21.323], [2.032, 3.488, 13.317], [5.826, 6.889, 21.525], [4.709, 1.636, 21.812], [0.901, 5.14, 23.337], [9.586, 6.947, 17.314], [8.549, 10.388, 21.328], [7.297, 10.387, 22.911], [9.96, 5.138, 21.812], [8.592, 8.637, 23.285], [2.165, 5.401, 14.151], [0.901, 8.634, 23.338], [5.489, 6.974, 19.06], [9.937, 10.598, 18.545], [8.88, 10.353, 12.661], [3.15, 6.951, 15.117], [9.743, 5.291, 19.563], [7.164, 5.989, 18.292], [8.548, 6.887, 21.329], [0.576, 6.887, 21.518], [6.149, 5.137, 23.336], [9.204, 4.457, 16.964], [1.54, 0.696, 18.423], [4.713, 5.137, 21.807], [6.148, 1.637, 23.338], [3.295, 3.383, 21.324], [3.34, 1.639, 23.287], [8.463, 6.284, 14.428], [8.546, 3.391, 21.327], [3.449, 2.342, 18.562], [5.828, 10.388, 21.519], [9.934, 7.596, 12.235], [1.913, 6.258, 12.158], [8.024, 4.126, 13.514], [2.827, 1.516, 15.65], [10.153, 5.055, 12.991], [7.227, 1.734, 16.618], [0.776, 4.248, 11.147], [0.682, 6.906, 14.473], [6.657, 0.378, 13.09], [9.403, 8.646, 14.595], [1.233, 9.103, 14.848], [3.472, 0.346, 12.912], [0.53, 2.465, 15.794], [8.556, 9.252, 15.975], [3.984, 4.267, 14.678], [5.543, 2.258, 14.68], [9.772, 1.317, 13.086], [4.659, 7.165, 17.32], [7.938, 10.334, 18.007], [5.704, 6.509, 10.95]]}, "run_times": ["melt and quench of 2 cells with the learned potential PET-MAD, 64 runs (164 atoms): 2,000 to 4,723 s each on 4 vCPUs (AMD EPYC, Intel Xeon).", "r²SCAN relaxation, 128 runs (164 atoms): 108 to 701 s each on 16 vCPUs (AMD EPYC, Intel Xeon).", "HSE06 single point, 4 runs (164 atoms): 412 to 460 s each on 16 vCPUs (AMD EPYC)."]}